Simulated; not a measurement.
{"formula": "KPbScBr6", "space_group": "P-31c", "property": "effective masses", "method": {"name": "r²SCAN+rVV10 without spin–orbit coupling or phonons, as the bare bands' conductivity masses, averaged over each edge's carriers at 300 K", "program": "The DFT code and BoltzTraP2 26.3.1"}, "notes": ["A carrier's mass is the harmonic mean over directions.", "The distance to the next band is the least at one k-point, among the states within 0.1 eV of the edge.", "Spin–orbit coupling on its heavy atoms can change the masses markedly.", "Values are capped at 50 mₑ. A heavier mass is only rough, and the interpolation's noise can make it far too light.", "Coordinates of k are in the reciprocal axes of the conventional cell.", "The remaining notes are on the crystal's structure and ground state.", "The gap of a halide in r²SCAN+rVV10 is typically 25 to 35% too narrow, by our tests.", "With spin–orbit coupling a gap in r²SCAN+rVV10 is usually too narrow, so it needn't be nearer the real one than the gap without."], "caution": "Some of these results are doubtful; see the notes after them.", "structure": {"cell": {"a": 7.404, "c": 13.211}, "sites": [["K", "2b", 0, 0, 0], ["Pb", "2c", "1/3", "2/3", 0.25], ["Sc", "2d", "2/3", "1/3", 0.25], ["Br", "12i", 0.0366, 0.3835, 0.6317]], "relaxed_in": "r²SCAN+rVV10", "starting_structure": "a calculated one from the Alexandria database"}, "values": {"electron_mass_mₑ": 29, "electron_masses_by_direction_mₑ": {"in the ab plane": 23, "along c": "over 50"}, "electron_density_of_states_mass_mₑ": 30, "effective_density_of_conduction_states_at_300_K_per_cm3": 4.2e+21, "conduction_bottom_at": "near k = (0.35, −0.18, 0.05)", "distance_to_the_next_conduction_band_eV": 0.0, "hole_mass_mₑ": 4.7, "hole_masses_by_direction_mₑ": {"in the ab plane": 4.1, "along c": 6.8}, "hole_density_of_states_mass_mₑ": 9.9, "effective_density_of_valence_states_at_300_K_per_cm3": 7.8e+20, "valence_top_at": "near k = (0.35, −0.18, 0.05)", "distance_to_the_next_valence_band_eV": 0.0}, "ground_state": {"method": "r²SCAN+rVV10", "program": "dft", "energy_above_hull_meV_per_atom": 29, "magnetic_order": "none"}, "notes_on_the_results": {"notes": ["Electrons, whose edge lies at a point near k = (0.35, −0.18, 0.05): 23.2 mₑ in the ab plane and 53 along c, with a harmonic mean of 28.5. Their density-of-states mass, with all bands and valleys, is 30.3 mₑ. Two bands meet at the edge, to within 5 meV."], "on_the_method": {"known_error": "We have no test on bands as narrow as its electrons' and holes', whose masses depend strongly on the functional, and whose real carriers often hop as small polarons."}}, "run_times": {"this_property": ["r²SCAN+rVV10 single point with band energies, 5 runs (18 atoms, 18 k-points): from 8 s (bands at 11 k-points) to 69 s (bands at 320 k-points) on 16 vCPUs (Intel Xeon), summing to 2.6 min.", "r²SCAN+rVV10 single point with band energies (18 atoms, 18 k-points, bands at 2 k-points): 9 s on 4 vCPUs (Intel Xeon).", "BoltzTraP2, band interpolation and Boltzmann transport (18 atoms, 11 bands, 110 irreducible k-points): 5 s on 4 vCPUs (Intel Xeon).", "Together these used 43 vCPU-minutes."]}}